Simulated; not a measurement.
{"formula": "YNiRuSi2", "space_group": "I-4m2", "property": "electric field gradients and quadrupole couplings", "method": {"name": "r²SCAN", "program": "our DFT code", "known_error": "In our tests on 74 crystals, 83 quadrupole couplings of various elements lay typically 10% from the measured ones, and within 25% four times in five, though small ones can be far off."}, "notes": ["The gradients are for atoms at rest. Vzz is the tensor's principal value of largest size. A coupling is the size of eQVzz/h, for the isotope's tabulated quadrupole moment Q (Stone, IAEA, INDC(NDS)-0833, 2021).", "The gradient at Ni is less sure than the known error says. In our repeats of gradients over 0.3 × 10²¹ V/m² that passed our other checks, our DFT code's and VASP's sizes differed by over a quarter at 17 of 48 sites of Ni and 12 of 44 of Ir, against 4% of all others."], "caution": "Some of these results are doubtful; see the notes after them.", "values": {"sites": {"Y": {"Vzz_1e21_V_per_m2": -2.92, "asymmetry": 0.0}, "Ni": {"Vzz_1e21_V_per_m2": -1.53, "asymmetry": 0.0, "Vzz_axis": "along c", "isotope": "61Ni", "quadrupole_coupling_size_MHz": 6.0, "highest_NQR_line_MHz": 3.0}, "Ru": {"Vzz_1e21_V_per_m2": -3.84, "asymmetry": 0.0, "isotope": "101Ru", "quadrupole_coupling_size_MHz": 42.7, "highest_NQR_line_MHz": 12.8}, "Si": {"Vzz_1e21_V_per_m2": -2.12, "asymmetry": 0.28}}}, "structure": {"cell": {"a": 3.951, "c": 9.973}, "sites": [["Y", "2a", 0, 0, 0], ["Ni", "2c", 0, 0.5, 0.25], ["Ru", "2d", 0, 0.5, 0.75], ["Si", "4e", 0, 0, 0.3756]], "relaxed_in": "r²SCAN", "starting_structure": "a calculated one, made by putting other elements into a structure from the Materials Project or the Crystallography Open Database and relaxing it with the learned potential PET-OMat"}, "ground_state": {"method": "r²SCAN", "program": "our DFT code", "energy_above_hull_meV_per_atom": 15, "magnetic_order": "none"}, "notes_on_the_results": {"notes": ["By Löwdin's projections, Ni's d orbitals hold 8.83 electrons, and dxy + dx²−y² − (dxz + dyz)/2 − dz² is −0.10, with z along the axis of Vzz. These counts move charge from anions to cations, so they compare only between sites with like neighbours, and to about 0.03 electron. A positive imbalance makes Vzz more positive, but uneven p orbitals, which aren't counted, often outweigh it.", "At Y, Ru and Si, a coarser mesh of k-points may change the gradient by up to a quarter, or by 0.04 × 10²¹ V/m² where it is small."]}, "run_times": {"this_property": ["Our DFT code, r²SCAN single point with electric field gradients, 2 runs (5 atoms): 27 s (3,087 k-points) and 40 s (5,400 k-points) on 4 vCPUs (AMD EPYC).", "Our DFT code, r²SCAN single point (5 atoms, 1,125 k-points): 16 s on 4 vCPUs (AMD EPYC).", "Together these used 5.5 vCPU-minutes."]}}